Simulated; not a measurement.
{"series": "Ions by the loss of H from SnHₙ(CF3), in the gas", "what_changes": "the number of H ligands, n", "about": "These values are gathered from the members' own records, and the series may have further members that aren't given here. A pair of members is compared in the methods that have both. The methods disagree on it if two put it in opposite orders, each by more than any stated margin, and it's otherwise too close to tell if one is within that margin. Signs are counted likewise. A percentage is null where the mean size is within the margin. Agreement between methods doesn't show that they're right.", "quantities": [{"quantity": "the threshold at 0 K of dissociative attachment, with the electron on what is lost, in eV", "methods_and_checks": ["A threshold is the least energy that an electron has to bring for the parts at rest, with no barrier or resonance calculated, and a negative one means that the step gives out energy. Single points in PySCF, in a triple-zeta basis with diffuse functions (quadruple zeta for CCSD(T)), on ωB97X-D3(BJ) structures, with a shared spin–orbit shift and, unless the value is vertical, zero-point energy. A member may never have been made. Each ion has the lowest form that any start reached. Other isomers weren't searched for, and may lie lower. Thresholds of attachment aren't checked against measurements."], "members": [{"member": "e⁻ + SnH(CF3) → Sn(CF3) + H⁻", "ωB97M-V": 1.83, "PBE0-D3(BJ)": 1.91, "r²SCAN-D4": 1.85, "B2GP-PLYP-D3(BJ)": 1.99, "CCSD(T)": 1.87}, {"member": "e⁻ + SnH2(CF3) → SnH(CF3) + H⁻", "ωB97M-V": 1.13, "PBE0-D3(BJ)": 1.31, "r²SCAN-D4": 1.33, "B2GP-PLYP-D3(BJ)": 1.27, "CCSD(T)": 1.14}, {"member": "e⁻ + SnH3(CF3) → SnH2(CF3) + H⁻", "ωB97M-V": 2.46, "PBE0-D3(BJ)": 2.52, "r²SCAN-D4": 2.42, "B2GP-PLYP-D3(BJ)": 2.64, "CCSD(T)": 2.52}], "agreement": {"margin": 0.05, "all methods": {"on_each_member's_sign": {"agree": 3, "disagree": 0}, "on_each_pair's_order": {"agree": 3, "disagree": 0}}, "PBE0-D3(BJ) against ωB97M-V": {"on_each_member's_sign": {"agree": 3, "disagree": 0}, "on_each_pair's_order": {"agree": 3, "disagree": 0}, "mean_difference": 0.107, "mean_absolute_difference_as_percent_of_the_mean_size": 5.9, "mean_absolute_difference_in_changes_between_members_as_percent_of_their_mean_size": 9.0}, "r²SCAN-D4 against ωB97M-V": {"on_each_member's_sign": {"agree": 3, "disagree": 0}, "on_each_pair's_order": {"agree": 3, "disagree": 0}, "mean_difference": 0.06, "mean_absolute_difference_as_percent_of_the_mean_size": 4.8, "mean_absolute_difference_in_changes_between_members_as_percent_of_their_mean_size": 18.0}, "B2GP-PLYP-D3(BJ) against ωB97M-V": {"on_each_member's_sign": {"agree": 3, "disagree": 0}, "on_each_pair's_order": {"agree": 3, "disagree": 0}, "mean_difference": 0.16, "mean_absolute_difference_as_percent_of_the_mean_size": 8.9, "mean_absolute_difference_in_changes_between_members_as_percent_of_their_mean_size": 3.0}, "CCSD(T) against ωB97M-V": {"on_each_member's_sign": {"agree": 3, "disagree": 0}, "on_each_pair's_order": {"agree": 3, "disagree": 0}, "mean_difference": 0.0367, "mean_absolute_difference_as_percent_of_the_mean_size": 2.0, "mean_absolute_difference_in_changes_between_members_as_percent_of_their_mean_size": 3.8}}}, {"quantity": "the threshold at 0 K of dissociative ionisation, in eV", "methods_and_checks": ["A threshold is the least energy that an electron has to bring for the parts at rest, with no barrier or resonance calculated, and a negative one means that the step gives out energy. Single points in PySCF, in a triple-zeta basis with diffuse functions (quadruple zeta for CCSD(T)), on ωB97X-D3(BJ) structures, with a shared spin–orbit shift and, unless the value is vertical, zero-point energy. A member may never have been made. Each ion has the lowest form that any start reached. Other isomers weren't searched for, and may lie lower. The check that follows covers only the members that are marked as within it. On 16 measured thresholds of dissociative ionisation (of halomethanes, three hydrides and three carbonyls), ωB97M-V is off by a mean of 0.25 eV (2.1%), which passes the limit of 3% that was set beforehand, as do its trends."], "members": [{"member": "e⁻ + SnH(CF3) → Sn(CF3)⁺ + H + 2 e⁻", "ωB97M-V": 10.28, "PBE0-D3(BJ)": 10.2, "r²SCAN-D4": 10.33, "B2GP-PLYP-D3(BJ)": 10.19, "CCSD(T)": 10.32}, {"member": "e⁻ + SnH2(CF3) → SnH(CF3)⁺ + H + 2 e⁻", "ωB97M-V": 10.88, "PBE0-D3(BJ)": 10.72, "r²SCAN-D4": 10.79, "B2GP-PLYP-D3(BJ)": 10.79, "CCSD(T)": 10.97}, {"member": "e⁻ + SnH3(CF3) → SnH2(CF3)⁺ + H + 2 e⁻", "ωB97M-V": 11.22, "PBE0-D3(BJ)": 11.09, "r²SCAN-D4": 11.19, "B2GP-PLYP-D3(BJ)": 11.15, "CCSD(T)": 11.29}], "agreement": {"margin": 0.05, "all methods": {"on_each_member's_sign": {"agree": 3, "disagree": 0}, "on_each_pair's_order": {"agree": 3, "disagree": 0}}, "PBE0-D3(BJ) against ωB97M-V": {"on_each_member's_sign": {"agree": 3, "disagree": 0}, "on_each_pair's_order": {"agree": 3, "disagree": 0}, "mean_difference": -0.123, "mean_absolute_difference_as_percent_of_the_mean_size": 1.1, "mean_absolute_difference_in_changes_between_members_as_percent_of_their_mean_size": 8.5}, "r²SCAN-D4 against ωB97M-V": {"on_each_member's_sign": {"agree": 3, "disagree": 0}, "on_each_pair's_order": {"agree": 3, "disagree": 0}, "mean_difference": -0.0233, "mean_absolute_difference_as_percent_of_the_mean_size": 0.5, "mean_absolute_difference_in_changes_between_members_as_percent_of_their_mean_size": 14.9}, "B2GP-PLYP-D3(BJ) against ωB97M-V": {"on_each_member's_sign": {"agree": 3, "disagree": 0}, "on_each_pair's_order": {"agree": 3, "disagree": 0}, "mean_difference": -0.0833, "mean_absolute_difference_as_percent_of_the_mean_size": 0.8, "mean_absolute_difference_in_changes_between_members_as_percent_of_their_mean_size": 2.1}, "CCSD(T) against ωB97M-V": {"on_each_member's_sign": {"agree": 3, "disagree": 0}, "on_each_pair's_order": {"agree": 3, "disagree": 0}, "mean_difference": 0.0667, "mean_absolute_difference_as_percent_of_the_mean_size": 0.6, "mean_absolute_difference_in_changes_between_members_as_percent_of_their_mean_size": 5.3}}}, {"quantity": "the threshold at 0 K of dissociative attachment, with the electron on what remains, in eV", "methods_and_checks": ["A threshold is the least energy that an electron has to bring for the parts at rest, with no barrier or resonance calculated, and a negative one means that the step gives out energy. Single points in PySCF, in a triple-zeta basis with diffuse functions (quadruple zeta for CCSD(T)), on ωB97X-D3(BJ) structures, with a shared spin–orbit shift and, unless the value is vertical, zero-point energy. A member may never have been made. Each ion has the lowest form that any start reached. Other isomers weren't searched for, and may lie lower. Thresholds of attachment aren't checked against measurements."], "members": [{"member": "e⁻ + SnH(CF3) → Sn(CF3)⁻ + H", "ωB97M-V": 0.96, "PBE0-D3(BJ)": 0.79, "r²SCAN-D4": 0.72, "B2GP-PLYP-D3(BJ)": 0.86, "CCSD(T)": 0.87}, {"member": "e⁻ + SnH2(CF3) → SnH(CF3)⁻ + H", "ωB97M-V": 0.18, "PBE0-D3(BJ)": 0.14, "r²SCAN-D4": 0.14, "B2GP-PLYP-D3(BJ)": 0.08, "CCSD(T)": 0.11}, {"member": "e⁻ + SnH3(CF3) → SnH2(CF3)⁻ + H", "ωB97M-V": 0.6, "PBE0-D3(BJ)": 0.58, "r²SCAN-D4": 0.55, "B2GP-PLYP-D3(BJ)": 0.55, "CCSD(T)": 0.58}], "agreement": {"margin": 0.05, "all methods": {"on_each_member's_sign": {"agree": 3, "disagree": 0}, "on_each_pair's_order": {"agree": 3, "disagree": 0}}, "PBE0-D3(BJ) against ωB97M-V": {"on_each_member's_sign": {"agree": 3, "disagree": 0}, "on_each_pair's_order": {"agree": 3, "disagree": 0}, "mean_difference": -0.0767, "mean_absolute_difference_as_percent_of_the_mean_size": 13.2, "mean_absolute_difference_in_changes_between_members_as_percent_of_their_mean_size": 19.2}, "r²SCAN-D4 against ωB97M-V": {"on_each_member's_sign": {"agree": 3, "disagree": 0}, "on_each_pair's_order": {"agree": 3, "disagree": 0}, "mean_difference": -0.11, "mean_absolute_difference_as_percent_of_the_mean_size": 19.0, "mean_absolute_difference_in_changes_between_members_as_percent_of_their_mean_size": 25.6}, "B2GP-PLYP-D3(BJ) against ωB97M-V": {"on_each_member's_sign": {"agree": 3, "disagree": 0}, "on_each_pair's_order": {"agree": 3, "disagree": 0}, "mean_difference": -0.0833, "mean_absolute_difference_as_percent_of_the_mean_size": 14.4, "mean_absolute_difference_in_changes_between_members_as_percent_of_their_mean_size": 6.4}, "CCSD(T) against ωB97M-V": {"on_each_member's_sign": {"agree": 3, "disagree": 0}, "on_each_pair's_order": {"agree": 3, "disagree": 0}, "mean_difference": -0.06, "mean_absolute_difference_as_percent_of_the_mean_size": 10.3, "mean_absolute_difference_in_changes_between_members_as_percent_of_their_mean_size": 9.0}}}]}